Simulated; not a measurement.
{"material": "amorphous SiO₂/largely crystalline HfO₂ with an oxide layer of 50% C and 50% Dy", "family": "dipole layers between amorphous silica and largely crystalline hafnia", "design": {"dopant": "Dy", "codopant": "C", "share": 50}, "added_cations_1e14_per_cm2": {"C": 3.63, "Dy": 3.63}, "method": "Learned potentials made this structure. NEP89 quenched the two films, and PET-MAD relaxed them, and then, with every mass set to 25 u, melted the middle of the stack at 5000 K, held it at 3200 K for 4.5 ps, cooled it to 1400 K in 9 ps and then to 100 K, and relaxed it. r²SCAN in our DFT code at 500 eV (PAW, Γ point, dipole correction) then relaxed it for up to 12 steps, towards 0.12 eV/Å. Atoms tagged 0 stayed where the potentials put them, and those tagged 2 moved as one body. The undoped stacks' and crystalline oxides' values were calculated beforehand in our DFT code, with the same PAW files. A threshold shift is the vacuum step of a blank, which is the same stack with a layer of HfO₂, less this stack's. The learned potential is poor for open 4f shells, so it melted Y in place of Dy, and only the DFT relaxation tells the two apart. There Dy is trivalent, with its 4f electrons held in the core, so their levels are left out of the gap. In trials with C alone, no chain of bonds joined the silica to the hafnia in 12 of 16 cells. The shift of such a cell is that of two separate faces with the oxide between them, and not of a bonded gate stack. About half of the carbon was free CO₂.", "check_against_measurements": "This method missed its check: for six elements, differences between mean shifts were 0.32 V off, where 0.25 was allowed and predicting no change gives 0.44. That supports a large change's direction, and not its size. The other quantities are unchecked. No measured shift was compared for C. Measured with Dy alone, in other stacks: about −0.25 V from a 1 nm cap, of which an unknown share reached the interface (Van Elshocht et al., Journal of Vacuum Science and Technology B 27, 209, 2009).", "limits": "There is no silicon channel, gate metal or fixed charge, and the layer was put at the interface by hand. The potentials have no explicit long-range electrostatics. PET-MAD's energies favour large dipoles more than r²SCAN's do, so it probably exaggerates differences between layers. The slab's free faces can set its gap. The melt's height is fixed by an assumed volume for each oxide, which the added thickness mostly repeats.", "note": "This is one small glass. Its step scatters from glass to glass by 0.6 to 1.2 V, depending on the layer, so only the mean of many is a prediction. A state's shares are as our DFT code divides it among the atoms, and another division would give other shares.", "caution": "Some of these results are doubtful; see the notes after them.", "zero_of_the_shifts": "The blank only adds HfO₂ to HfO₂, which should shift nothing, yet its vacuum step lies 0.26 ± 0.05 V from that of the stack with no layer, for an unknown cause. So the zero of these shifts is unsure by about that much, and those from the blank were mostly more negative than the measured ones.", "threshold_shift_of_all_cells_V": {"mean": -0.302, "standard_error": 0.087, "cells": 124, "mean_from_the_stack_with_no_layer": -0.033}, "r2SCAN": {"vacuum_step_hafnia_less_silica_eV": -0.065, "slab_gap_eV": 3.748, "highest_filled_state_shares": {"O": 0.96, "Si": 0.0, "Hf": 0.04, "Dy": 0.0, "C": 0.0}, "lowest_empty_state_shares": {"O": 0.64, "Si": 0.22, "Hf": 0.06, "Dy": 0.04, "C": 0.04}, "threshold_shift_V": -1.287, "largest_force_left_eV_per_angstrom": 1.678, "dopants": {"C": {"effective_coordination_number": 2.4, "oxygen_bond_angstrom": 1.218, "share_of_its_oxygens_on_Si": 0.0, "share_of_its_oxygens_on_Hf": 0.4}, "Dy": {"effective_coordination_number": 5.34, "oxygen_bond_angstrom": 2.246, "share_of_its_oxygens_on_Si": 0.5, "share_of_its_oxygens_on_Hf": 0.61}}, "Si_O_Si_bridges": 43, "oxygens_on_one_Si": 10, "O_O_bonds": 0}, "structure_from_the_learned_potentials": {"cell_angstrom": [10.5, 10.5, 30.0], "elements": "O O O O Si O O Si O Si O Si O O O O O Si Si O O Si Si Si O Si O O O Si O O O Si Si O O O Si O Si O O Si O Si O O Si O O O O O Si O O O O O O Si O Si Si O O O Si O O Si O O Hf O O O O O Hf O Hf Hf O O O Hf Hf O Hf Hf O O Hf Hf O O O O O O O O O Hf O O Hf Hf O O O O O O O Hf O O O Hf Hf Hf O Hf Hf O O O Hf O O O Hf O O O Hf O Hf O Hf O O O O O Dy C O C Dy O O O Dy O O O C O O O C Dy", "tags": "1110101011001110101010100111111101010000011100000000000110011100111100011122121222121121222221111111221212212122121121211121112222122112211121221111111111111111111111", "positions_angstrom": [[1.214, 6.704, 12.989], [7.829, 8.076, 10.091], [10.29, 1.168, 11.966], [5.884, 2.443, 5.724], [6.787, 1.76, 16.524], [0.564, 1.267, 5.639], [7.346, 1.558, 12.477], [8.22, 1.629, 8.524], [8.78, 5.801, 9.38], [5.527, 5.692, 11.525], [4.979, 0.571, 7.49], [3.121, 4.092, 7.907], [6.65, 9.533, 12.071], [0.746, 9.686, 9.949], [1.543, 9.634, 12.436], [8.508, 2.124, 5.485], [9.397, 9.352, 11.731], [9.2, 8.319, 6.102], [1.556, 8.397, 9.295], [8.0, 7.351, 5.496], [5.75, 0.76, 10.207], [5.835, 0.018, 8.743], [7.999, 8.618, 11.624], [1.862, 1.843, 9.002], [3.276, 1.653, 5.856], [4.491, 7.798, 9.259], [8.426, 1.747, 10.078], [3.262, 4.927, 9.27], [9.771, 5.978, 11.733], [0.937, 6.147, 11.499], [9.361, 3.665, 11.26], [1.057, 7.066, 10.158], [7.012, 6.582, 7.773], [8.656, 5.129, 10.849], [3.934, 6.487, 6.394], [3.12, 8.515, 9.74], [9.583, 1.3, 7.721], [5.411, 6.386, 5.7], [4.66, 1.943, 6.674], [0.157, 7.94, 5.452], [6.974, 6.236, 6.171], [5.938, 0.926, 15.495], [2.905, 2.456, 10.202], [9.794, 2.174, 10.779], [1.915, 0.639, 7.91], [9.534, 1.0, 6.118], [1.792, 3.168, 8.039], [2.84, 7.321, 5.535], [8.152, 7.243, 8.733], [7.395, 0.229, 8.336], [2.162, 9.77, 5.649], [4.149, 7.168, 7.836], [7.429, 4.682, 5.853], [3.195, 5.057, 6.619], [1.643, 8.293, 6.032], [4.77, 0.978, 12.616], [5.136, 6.776, 10.354], [9.048, 9.944, 5.851], [7.467, 2.858, 7.766], [7.91, 7.565, 12.866], [4.46, 4.428, 11.472], [6.118, 0.743, 11.827], [4.41, 3.12, 7.763], [1.981, 0.748, 6.265], [3.099, 4.06, 10.638], [0.467, 1.987, 9.749], [5.562, 8.958, 8.953], [1.755, 4.721, 11.333], [7.337, 3.072, 6.158], [9.196, 7.953, 7.705], [1.437, 8.235, 7.629], [0.343, 10.056, 11.533], [3.748, 10.279, 19.262], [0.835, 0.324, 20.756], [2.233, 0.499, 24.12], [0.481, 6.897, 24.544], [5.281, 5.522, 16.945], [2.237, 9.745, 22.535], [0.626, 2.748, 17.711], [5.734, 9.753, 22.532], [9.232, 0.5, 24.118], [5.734, 7.226, 22.733], [9.388, 9.627, 20.433], [5.733, 0.502, 24.116], [3.261, 1.636, 16.718], [3.571, 3.797, 14.45], [5.733, 1.976, 22.726], [7.497, 2.044, 19.298], [7.485, 8.339, 23.016], [7.484, 4.457, 24.489], [5.733, 5.752, 24.121], [0.485, 3.085, 23.018], [3.985, 4.456, 24.492], [10.475, 2.162, 15.347], [10.387, 7.116, 17.965], [9.68, 3.656, 16.6], [2.048, 10.419, 15.086], [2.879, 2.444, 19.611], [5.407, 6.425, 12.963], [1.225, 0.183, 18.252], [0.484, 4.455, 24.489], [9.234, 7.221, 22.723], [0.278, 3.309, 20.784], [7.487, 6.899, 24.543], [9.079, 0.981, 19.746], [7.484, 3.089, 23.015], [2.234, 7.218, 22.73], [9.171, 8.687, 18.522], [3.982, 8.337, 23.02], [9.252, 4.439, 20.383], [7.484, 9.707, 24.491], [0.482, 9.705, 24.486], [9.86, 6.062, 19.511], [2.234, 1.968, 22.728], [7.294, 6.381, 17.693], [3.951, 8.479, 20.922], [3.982, 6.898, 24.548], [5.997, 8.188, 13.751], [9.235, 1.971, 22.728], [5.856, 1.028, 19.913], [3.242, 6.037, 14.935], [2.176, 9.362, 20.27], [3.983, 3.088, 23.018], [7.614, 9.161, 17.202], [10.33, 8.634, 14.395], [0.97, 1.874, 19.533], [2.233, 5.748, 24.121], [5.733, 4.504, 22.534], [3.983, 1.648, 24.544], [3.985, 9.706, 24.493], [1.305, 1.072, 16.493], [7.483, 1.65, 24.541], [9.231, 9.749, 22.533], [8.69, 3.589, 18.491], [5.595, 9.531, 20.283], [9.235, 4.498, 22.532], [0.484, 1.646, 24.547], [6.214, 8.946, 18.491], [4.176, 1.547, 18.52], [1.443, 7.776, 16.47], [9.233, 5.751, 24.115], [9.284, 4.392, 14.439], [0.485, 8.334, 23.015], [2.236, 4.497, 22.536], [7.098, 5.159, 11.328], [7.632, 0.7, 17.474], [7.516, 8.894, 20.87], [4.273, 9.04, 14.014], [9.613, 6.416, 14.039], [2.385, 7.995, 17.368], [9.203, 7.814, 16.088], [3.414, 4.919, 14.686], [2.148, 8.472, 14.145], [7.582, 3.317, 20.837], [3.539, 8.246, 17.138], [5.954, 2.517, 17.74], [8.87, 2.356, 13.819], [6.737, 8.41, 15.524], [10.277, 5.534, 16.733], [0.448, 8.361, 20.834], [9.712, 8.878, 15.468], [7.846, 2.764, 15.833], [1.834, 7.857, 18.614], [9.48, 10.008, 15.954], [6.274, 5.96, 17.33], [4.044, 0.72, 14.571]]}, "structure_after_r2SCAN": {"cell_angstrom": [10.5, 10.5, 30.0], "elements": "O O O O Si O O Si O Si O Si O O O O O Si Si O O Si Si Si O Si O O O Si O O O Si Si O O O Si O Si O O Si O Si O O Si O O O O O Si O O O O O O Si O Si Si O O O Si O O Si O O Hf O O O O O Hf O Hf Hf O O O Hf Hf O Hf Hf O O Hf Hf O O O O O O O O O Hf O O Hf Hf O O O O O O O Hf O O O Hf Hf Hf O Hf Hf O O O Hf O O O Hf O O O Hf O Hf O Hf O O O O O Dy C O C Dy O O O Dy O O O C O O O C Dy", "tags": "1110101011001110101010100111111101010000011100000000000110011100111100011122121222121121222221111111221212212122121121211121112222122112211121221111111111111111111111", "positions_angstrom": [[1.146, 6.732, 13.042], [7.727, 8.059, 10.051], [10.245, 1.203, 11.922], [5.884, 2.443, 5.724], [6.677, 1.776, 16.405], [0.564, 1.267, 5.639], [7.186, 1.571, 12.328], [8.22, 1.629, 8.524], [8.792, 5.817, 9.372], [5.486, 5.641, 11.479], [4.979, 0.571, 7.49], [3.121, 4.092, 7.907], [6.469, 9.551, 11.947], [0.634, 9.687, 9.831], [1.418, 9.578, 12.234], [8.508, 2.124, 5.485], [9.207, 9.495, 11.541], [9.2, 8.319, 6.102], [1.519, 8.405, 9.292], [8.0, 7.351, 5.496], [5.64, 0.824, 10.131], [5.835, 0.018, 8.743], [7.853, 8.678, 11.557], [1.862, 1.843, 9.002], [3.276, 1.653, 5.856], [4.458, 7.812, 9.261], [8.408, 1.799, 10.066], [3.214, 4.932, 9.264], [9.733, 6.038, 11.725], [0.9, 6.187, 11.543], [9.357, 3.706, 11.227], [1.05, 7.086, 10.184], [7.012, 6.582, 7.773], [8.64, 5.172, 10.854], [3.934, 6.487, 6.394], [3.088, 8.544, 9.722], [9.583, 1.3, 7.721], [5.411, 6.386, 5.7], [4.66, 1.943, 6.674], [0.157, 7.94, 5.452], [6.974, 6.236, 6.171], [5.928, 0.529, 15.66], [2.87, 2.456, 10.208], [9.789, 2.22, 10.742], [1.915, 0.639, 7.91], [9.534, 1.0, 6.118], [1.792, 3.168, 8.039], [2.84, 7.321, 5.535], [8.152, 7.243, 8.733], [7.395, 0.229, 8.336], [2.162, 9.77, 5.649], [4.149, 7.168, 7.836], [7.429, 4.682, 5.853], [3.195, 5.057, 6.619], [1.643, 8.293, 6.032], [4.652, 1.02, 12.559], [5.08, 6.774, 10.355], [9.048, 9.944, 5.851], [7.467, 2.858, 7.766], [7.784, 7.648, 12.806], [4.456, 4.364, 11.401], [5.965, 0.738, 11.739], [4.41, 3.12, 7.763], [1.981, 0.748, 6.265], [3.051, 4.063, 10.632], [0.449, 2.0, 9.712], [5.536, 8.967, 8.959], [1.741, 4.761, 11.36], [7.337, 3.072, 6.158], [9.196, 7.953, 7.705], [1.437, 8.235, 7.629], [0.205, 10.088, 11.407], [3.392, 10.483, 18.986], [0.71, 0.483, 20.253], [1.999, 0.698, 23.812], [0.247, 7.096, 24.236], [4.785, 5.892, 17.308], [2.002, 9.944, 22.227], [0.556, 3.261, 17.329], [5.5, 9.952, 22.224], [8.998, 0.699, 23.81], [5.5, 7.424, 22.425], [9.148, 9.82, 20.112], [5.499, 0.701, 23.808], [3.258, 1.828, 16.456], [3.516, 3.229, 14.02], [5.499, 2.174, 22.418], [7.282, 2.251, 19.104], [7.25, 8.538, 22.708], [7.25, 4.656, 24.181], [5.499, 5.951, 23.812], [0.251, 3.284, 22.71], [3.75, 4.655, 24.184], [10.276, 2.39, 15.076], [9.99, 7.389, 17.637], [9.403, 3.878, 16.306], [1.877, 10.713, 14.766], [2.566, 2.65, 19.27], [5.291, 6.298, 12.939], [0.618, 0.599, 17.64], [0.249, 4.654, 24.181], [9.0, 7.42, 22.415], [0.022, 3.523, 20.456], [7.252, 7.098, 24.234], [8.856, 1.244, 19.683], [7.25, 3.288, 22.707], [1.999, 7.417, 22.421], [8.82, 8.972, 18.154], [3.748, 8.536, 22.711], [9.02, 4.68, 20.091], [7.25, 9.906, 24.182], [0.248, 9.903, 24.178], [9.564, 6.307, 19.154], [1.999, 2.167, 22.42], [7.005, 6.508, 17.709], [3.774, 8.615, 20.615], [3.747, 7.097, 24.24], [5.791, 8.107, 13.595], [9.0, 2.17, 22.42], [5.605, 1.214, 19.672], [3.027, 5.314, 14.951], [1.986, 9.47, 20.078], [3.749, 3.287, 22.709], [7.222, 9.443, 16.772], [10.05, 8.939, 14.009], [0.642, 2.119, 19.118], [1.999, 5.947, 23.813], [5.499, 4.702, 22.226], [3.749, 1.847, 24.236], [3.751, 9.905, 24.185], [1.267, 1.546, 16.108], [7.248, 1.848, 24.233], [8.997, 9.947, 22.224], [8.498, 3.739, 18.217], [5.379, 9.717, 19.996], [9.0, 4.697, 22.223], [0.249, 1.845, 24.239], [5.91, 9.215, 18.161], [3.972, 1.741, 18.348], [1.083, 7.821, 16.115], [8.999, 5.95, 23.807], [9.005, 4.462, 14.224], [0.25, 8.533, 22.707], [2.002, 4.696, 22.228], [7.068, 5.162, 11.279], [7.669, 0.934, 17.419], [7.275, 9.067, 20.541], [4.078, 9.017, 13.806], [9.501, 6.492, 14.094], [1.976, 8.324, 16.956], [8.874, 8.228, 15.719], [3.284, 4.28, 14.493], [1.934, 8.643, 14.063], [7.339, 3.606, 20.551], [3.049, 8.734, 16.609], [5.782, 2.633, 17.485], [8.653, 2.382, 13.646], [6.318, 8.185, 15.411], [9.749, 5.867, 16.299], [0.19, 8.544, 20.529], [9.185, 9.227, 14.868], [7.585, 2.798, 15.555], [1.479, 8.251, 18.205], [8.594, 10.305, 15.012], [5.885, 6.211, 17.51], [4.031, 0.648, 14.521]]}, "notes_on_the_results": {"known_limit": "Where our DFT code holds a lanthanide's 4f shell in the core, it uses pslibrary's PAW files with an added f projector. That projector was set by agreement with VASP, so a repeat in VASP isn't wholly independent. "}, "run_times": ["melt and quench of 2 cells with the learned potential PET-MAD, 64 runs (166 atoms): 3,417 to 6,874 s each on 4 vCPUs (AMD EPYC, Intel Xeon).", "r²SCAN relaxation in our DFT code, 124 runs (166 atoms): 164 to 922 s each on 16 vCPUs (AMD EPYC, Intel Xeon).", "HSE06 single point in our DFT code, 4 runs (166 atoms): 474 to 797 s each on 16 vCPUs (AMD EPYC, Intel Xeon)."]}